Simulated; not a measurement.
{"formula": "LiTlCeBr6", "space_group": "P-31c", "property": "band gap", "method": {"name": "HSE06, without phonons or spin–orbit coupling, but for the values that name the coupling", "program": "dft", "known_error": "In our three tests on gaps that end in an empty f level, HSE06 without spin–orbit coupling lay 0 to 1.1 eV above the measured optical gap."}, "notes": ["HSE06's band edges were sought on its k-mesh, at points where the ground state's bands lie at or near their edges, and where its own levels pointed to a narrower gap. So a place that symmetry doesn't fix is usually taken from those bands, and is only rough.", "The change that spin–orbit coupling makes to the gap is from HSE06 made self-consistent with it.", "In our tests on five halides of Tl or Pb, HSE06's gap with the coupling was 0.4 to 1.0 eV narrower than the measured one.", "Coordinates of k are in the reciprocal axes of the conventional cell.", "The remaining notes are on the crystal's structure and ground state.", "r²SCAN leaves the 4f electron of trivalent Ce at the Fermi level, which can make an insulator a metal. A partly filled 4f shell has several states in r²SCAN, and a calculation can end in one that is up to 0.1 eV per atom above the lowest."], "caution": "The crystal's structure or ground state is in some doubt; see the notes after the results.", "values": {"band_gap_eV": 1.66, "gap_type": "indirect", "valence_top_at": "Γ", "conduction_bottom_at": "near k = (0.33, 0.33, 0.36)", "least_direct_gap_eV": 1.7, "least_direct_gap_at": "Γ", "band_gap_with_spin_orbit_eV": 1.49, "least_direct_gap_with_spin_orbit_eV": 1.55}, "structure": {"cell": {"a": 7.121, "c": 13.787}, "sites": [["Li", "2c", "1/3", "2/3", 0.25], ["Tl", "2b", 0, 0, 0], ["Ce", "2d", "2/3", "1/3", 0.25], ["Br", "12i", 0.0056, 0.3734, 0.134]], "relaxed_in": "r²SCAN+rVV10", "starting_structure": "a calculated one from the Alexandria database"}, "ground_state": {"method": "r²SCAN+rVV10", "program": "dft", "energy_above_hull_meV_per_atom": 34, "band_gap_eV": 0.71, "band_gap_with_spin_orbit_eV": 0.64, "magnetic_order": "none"}, "notes_on_the_results": {"notes": ["The remaining notes are on the crystal's structure and ground state.", "Its Ce comes out tetravalent, with no moment, which is doubtful in a compound without N, O, F or Cl: in our tests Ce was trivalent in all 30 such compounds that had a gap and a measured structure, though most of their formulas ask for that. So the real crystal, if it exists, may have moments on Ce, and then a narrower gap or none, whatever the method's usual error."]}, "run_times": {"this_property": ["HSE06 single point with band energies (18 atoms, 32 k-points, bands at 1 k-point): 60 s on 32 vCPUs (AMD EPYC).", "HSE06 single point with band energies (18 atoms, 12 k-points, bands at 1 k-point): 2.0 min on 16 vCPUs (Intel Xeon).", "HSE06+SOC single point with band energies (18 atoms, 12 k-points, bands at 1 k-point): 5.0 min on 32 vCPUs (AMD EPYC).", "Together these used 3.8 vCPU-hours."]}}